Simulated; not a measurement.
{"formula": "CaY2Ge4O12", "space_group": "Cmme", "property": "effective masses", "method": {"name": "r²SCAN without spin–orbit coupling or phonons, as the bare bands' conductivity masses, averaged over each edge's carriers at 300 K", "program": "The DFT code and BoltzTraP2 26.3.1", "known_error": "We have no test on bands as narrow as its holes', whose masses depend strongly on the functional, and whose real carriers often hop as small polarons, while in our tests the electrons' masses of 12 semiconductors were 8% off HSE06's."}, "notes": ["A carrier's mass is the harmonic mean over directions.", "The distance to the next band is the least at one k-point, among the states within 0.1 eV of the edge.", "The remaining notes are on the crystal's structure and ground state.", "The gap in r²SCAN is typically 20 to 30% too narrow, by our tests."], "values": {"electron_mass_mₑ": 0.45, "electron_masses_by_direction_mₑ": {"along a": 0.44, "along c": 0.45, "along b": 0.47}, "electron_density_of_states_mass_mₑ": 0.45, "effective_density_of_conduction_states_at_300_K_per_cm3": 7.4e+18, "conduction_bottom_at": "Γ", "distance_to_the_next_conduction_band_eV": 1.28, "hole_mass_mₑ": 3.5, "hole_masses_by_direction_mₑ": {"along c": 1.6, "along b": 5.1, "along a": 29}, "hole_density_of_states_mass_mₑ": 6.1, "effective_density_of_valence_states_at_300_K_per_cm3": 3.7e+20, "valence_top_at": "Γ", "distance_to_the_next_valence_band_eV": 0.0}, "structure": {"cell": {"a": 14.159, "b": 14.182, "c": 5.071}, "sites": [["Ca", "4c", 0, 0, 0], ["Y", "4a", 0.25, 0, 0], ["Y", "4e", 0.25, 0.25, 0], ["Ge", "16o", 0.1141, 0.1356, 0.4959], ["O", "8m", 0, 0.1304, 0.6478], ["O", "8n", 0.126, 0.25, 0.336], ["O", "16o", 0.1224, 0.0546, 0.2465], ["O", "16o", 0.1927, 0.1347, 0.7572]], "relaxed_in": "r²SCAN", "starting_structure": "a calculated one from the Materials Project"}, "ground_state": {"method": "r²SCAN", "program": "dft", "energy_above_hull_meV_per_atom": 14, "magnetic_order": "none"}, "run_times": {"this_property": ["r²SCAN single point with band energies, 6 runs (38 atoms, 24 k-points): from 18 s (bands at 26 k-points) to 59 s (bands at 320 k-points) on 16 vCPUs (AMD EPYC), summing to 4.2 min.", "BoltzTraP2, band interpolation and Boltzmann transport (38 atoms, 8 bands, 420 irreducible k-points): 9 s on 4 vCPUs (AMD EPYC).", "Together these used 67 vCPU-minutes."]}}